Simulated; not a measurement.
{"material": "amorphous Ca₀.₇Al₀.₃O₀.₈₄N₀.₂₁ on GaN", "family": "amorphous insulators on GaN and silicon carbide", "design": {"channel": "GaN", "host": "Ca", "guest": "Al", "share": 0.3, "nitrogen": 0.2}, "what": "one periodic stack of amorphous Ca₀.₇Al₀.₃O₀.₈₄N₀.₂₁ and GaN(0001), with two interfaces", "formula": "Al18Ca42Ga120H18N134O57", "method": "Quenched from the melt with the learned potential PET-MAD, and partly relaxed in r²SCAN with the channel's inner planes held. The barriers use this stack's line-up, HSE06 edges for the channel, and dielectric-dependent PBE0 edges for the vibrating glass. The channel is two mirrored halves, whose backs are capped with hydrogen and face each other across a gap.", "check_against_measurements": {"summary": "Barriers for holes were compared with 18 photoemission values from three groups, mostly of simple oxides on GaN. A change of insulator within one group's values was 0.63 eV off, against 1.03 eV for predicting no change, but among the metal oxides alone it was hardly better than predicting no change. Barriers for electrons failed the same check (1.6 eV off, no better than no change), and oxynitrides, the interface's own dipole and the other properties are unchecked.", "properties": {"barrier for holes": {"bar": "missed, with an error in a change of 0.63 eV, where 0.5 was allowed and predicting no change gives 1.03", "least_change_taken_as_resolved": "0.65 eV"}}, "failed": {"barrier for electrons": "an error in a change of 1.63 eV, against a bar of 0.50 and 1.60 for predicting no change"}}, "known_limit": "Against 12 measured cases on GaN and SiC, ten of this method's conduction edges were within about 0.8 eV, as often high as low. MgO's was about 3 eV too low, and that of an oxide of Al and Ti 1.5 eV too high. So a change in the barrier for electrons between insulators was no better than predicting none.", "caveats": ["By our own rule, a cell is partly crystallised if its cations' strongest Bragg peak is over half a perfect crystal's. Glassy ones have 0.15 to 0.4 of it, and some lie between.", "The hybrid's gaps of these glasses can miss those of real films by about 2 eV either way. Silica's is 9.9 eV against a measured 8.9 (Afanas'ev and Stesmans, 2000), and MgO's barriers on GaN are 2.3 eV for holes and 0.1 for electrons, against a measured 1.2 and 2.8 (Supardan and colleagues, 2019)."], "quench_ps": 13.8, "partly_crystallised": false, "strongest_bragg_peak_of_the_cations": 0.142, "barriers_ev": {"electrons": 1.681, "holes": -0.998}, "r2scan_gap_at_one_k_point_ev": 0.47, "largest_force_left_ev_angstrom": 0.081, "structure_from_learned_potential": {"lattice_angstrom": [[9.567, 5.524, 0.0], [-9.567, 5.524, 0.0], [0.0, 0.0, 50.25]], "sites_fractional": [["Ga", 0.9912, 0.4944, 0.5583], ["Ga", 0.1687, 0.8381, 0.5579], ["Ga", 0.0056, 0.0047, 0.5581], ["Ga", 0.1725, 0.3418, 0.5577], ["Ga", 0.3349, 0.6685, 0.5583], ["Ga", 0.3345, 0.1734, 0.5587], ["Ga", 0.5049, 0.5034, 0.5644], ["Ga", 0.6656, 0.8368, 0.5593], ["Ga", 0.5006, 0.0052, 0.5525], ["Ga", 0.6573, 0.3296, 0.56], ["Ga", 0.8376, 0.6763, 0.5618], ["Ga", 0.8409, 0.1708, 0.5483], ["N", 0.1645, 0.6664, 0.5467], ["N", 0.3353, 0.0064, 0.5455], ["N", 0.1678, 0.1707, 0.5452], ["N", 0.3411, 0.5066, 0.5463], ["N", 0.5, 0.8376, 0.5452], ["N", 0.4978, 0.3375, 0.5456], ["N", 0.6678, 0.6717, 0.5475], ["N", 0.8359, 1.0, 0.5459], ["N", 0.6711, 0.1683, 0.5445], ["N", 0.8267, 0.501, 0.5467], ["N", 0.0032, 0.8386, 0.5452], ["N", 0.0052, 0.338, 0.5436], ["Ga", 0.1665, 0.6665, 0.5072], ["Ga", 0.3315, 0.001, 0.5059], ["Ga", 0.167, 0.1672, 0.5066], ["Ga", 0.3364, 0.501, 0.5075], ["Ga", 0.5, 0.832, 0.506], ["Ga", 0.4996, 0.3351, 0.5074], ["Ga", 0.6662, 0.6651, 0.5083], ["Ga", 0.8336, 0.9964, 0.5057], ["Ga", 0.666, 0.1686, 0.5047], ["Ga", 0.8318, 0.5009, 0.5077], ["Ga", 0.9991, 0.8326, 0.5068], ["Ga", 0.0041, 0.3373, 0.5049], ["N", 0.0, 0.5, 0.4939], ["N", 0.1667, 0.8333, 0.4939], ["N", 0.0, 0.0, 0.4939], ["N", 0.1667, 0.3333, 0.4939], ["N", 0.3333, 0.6667, 0.4939], ["N", 0.3333, 0.1667, 0.4939], ["N", 0.5, 0.5, 0.4939], ["N", 0.6667, 0.8333, 0.4939], ["N", 0.5, 0.0, 0.4939], ["N", 0.6667, 0.3333, 0.4939], ["N", 0.8333, 0.6667, 0.4939], ["N", 0.8333, 0.1667, 0.4939], ["Ga", 0.0, 0.5, 0.455], ["Ga", 0.1667, 0.8333, 0.455], ["Ga", 0.0, 0.0, 0.455], ["Ga", 0.1667, 0.3333, 0.455], ["Ga", 0.3333, 0.6667, 0.455], ["Ga", 0.3333, 0.1667, 0.455], ["Ga", 0.5, 0.5, 0.455], ["Ga", 0.6667, 0.8333, 0.455], ["Ga", 0.5, 0.0, 0.455], ["Ga", 0.6667, 0.3333, 0.455], ["Ga", 0.8333, 0.6667, 0.455], ["Ga", 0.8333, 0.1667, 0.455], ["N", 0.1667, 0.6667, 0.4423], ["N", 0.3333, 1.0, 0.4423], ["N", 0.1667, 0.1667, 0.4423], ["N", 0.3333, 0.5, 0.4423], ["N", 0.5, 0.8333, 0.4423], ["N", 0.5, 0.3333, 0.4423], ["N", 0.6667, 0.6667, 0.4423], ["N", 0.8333, 1.0, 0.4423], ["N", 0.6667, 0.1667, 0.4423], ["N", 0.8333, 0.5, 0.4423], ["N", 0.0, 0.8333, 0.4423], ["N", 1.0, 0.3333, 0.4423], ["Ga", 0.1667, 0.6667, 0.4033], ["Ga", 0.3333, 1.0, 0.4033], ["Ga", 0.1667, 0.1667, 0.4033], ["Ga", 0.3333, 0.5, 0.4033], ["Ga", 0.5, 0.8333, 0.4033], ["Ga", 0.5, 0.3333, 0.4033], ["Ga", 0.6667, 0.6667, 0.4033], ["Ga", 0.8333, 1.0, 0.4033], ["Ga", 0.6667, 0.1667, 0.4033], ["Ga", 0.8333, 0.5, 0.4033], ["Ga", 0.0, 0.8333, 0.4033], ["Ga", 1.0, 0.3333, 0.4033], ["N", 0.0, 0.5, 0.3906], ["N", 0.1667, 0.8333, 0.3906], ["N", 0.0, 0.0, 0.3906], ["N", 0.1667, 0.3333, 0.3906], ["N", 0.3333, 0.6667, 0.3906], ["N", 0.3333, 0.1667, 0.3906], ["N", 0.5, 0.5, 0.3906], ["N", 0.6667, 0.8333, 0.3906], ["N", 0.5, 0.0, 0.3906], ["N", 0.6667, 0.3333, 0.3906], ["N", 0.8333, 0.6667, 0.3906], ["N", 0.8333, 0.1667, 0.3906], ["Ga", 0.0, 0.5, 0.3516], ["Ga", 0.1667, 0.8333, 0.3516], ["Ga", 0.0, 0.0, 0.3516], ["Ga", 0.1667, 0.3333, 0.3516], ["Ga", 0.3333, 0.6667, 0.3516], ["Ga", 0.3333, 0.1667, 0.3516], ["Ga", 0.5, 0.5, 0.3516], ["Ga", 0.6667, 0.8333, 0.3516], ["Ga", 0.5, 0.0, 0.3516], ["Ga", 0.6667, 0.3333, 0.3516], ["Ga", 0.8333, 0.6667, 0.3516], ["Ga", 0.8333, 0.1667, 0.3516], ["N", 0.1667, 0.6667, 0.3389], ["N", 0.3333, 1.0, 0.3389], ["N", 0.1667, 0.1667, 0.3389], ["N", 0.3333, 0.5, 0.3389], ["N", 0.5, 0.8333, 0.3389], ["N", 0.5, 0.3333, 0.3389], ["N", 0.6667, 0.6667, 0.3389], ["N", 0.8333, 1.0, 0.3389], ["N", 0.6667, 0.1667, 0.3389], ["N", 0.8333, 0.5, 0.3389], ["N", 0.0, 0.8333, 0.3389], ["N", 1.0, 0.3333, 0.3389], ["H", 0.3333, 1.0, 0.3186], ["H", 0.1667, 0.1667, 0.3186], ["H", 0.3333, 0.5, 0.3186], ["H", 0.5, 0.8333, 0.3186], ["H", 0.6667, 0.6667, 0.3186], ["H", 0.6667, 0.1667, 0.3186], ["H", 0.8333, 0.5, 0.3186], ["H", 0.0, 0.8333, 0.3186], ["H", 1.0, 0.3333, 0.3186], ["Ga", 0.9979, 0.498, 0.9971], ["Ga", 0.1737, 0.8303, 0.9996], ["Ga", 0.9993, 0.0033, 0.0019], ["Ga", 0.1817, 0.3382, 0.9978], ["Ga", 0.3299, 0.6679, 0.9989], ["Ga", 0.33, 0.1589, 0.0111], ["Ga", 0.5091, 0.4987, 0.0001], ["Ga", 0.6549, 0.8225, 0.9975], ["Ga", 0.5035, 0.9973, 0.9994], ["Ga", 0.6658, 0.324, 0.9961], ["Ga", 0.8306, 0.6655, 0.0003], ["Ga", 0.8346, 0.1651, 0.0018], ["N", 0.1641, 0.6623, 0.0132], ["N", 0.3366, 0.995, 0.0137], ["N", 0.1662, 0.1678, 0.0139], ["N", 0.342, 0.5051, 0.0116], ["N", 0.4966, 0.8299, 0.0127], ["N", 0.5001, 0.3267, 0.0128], ["N", 0.6676, 0.6669, 0.0132], ["N", 0.8271, 0.9922, 0.0121], ["N", 0.6674, 0.1647, 0.0132], ["N", 0.8274, 0.4949, 0.0113], ["N", 0.0033, 0.8346, 0.0122], ["N", 0.0078, 0.3326, 0.0113], ["Ga", 0.1662, 0.6651, 0.0515], ["Ga", 0.3339, 0.9955, 0.0531], ["Ga", 0.1636, 0.1676, 0.0533], ["Ga", 0.3345, 0.5014, 0.0509], ["Ga", 0.4997, 0.8323, 0.0513], ["Ga", 0.5043, 0.3363, 0.0525], ["Ga", 0.6674, 0.6679, 0.0517], ["Ga", 0.8309, 0.9981, 0.0514], ["Ga", 0.6664, 0.167, 0.0516], ["Ga", 0.833, 0.4989, 0.0506], ["Ga", 0.0005, 0.8327, 0.0514], ["Ga", 0.0016, 0.3345, 0.0507], ["N", 0.0, 0.5, 0.0644], ["N", 0.1667, 0.8333, 0.0644], ["N", 0.0, 0.0, 0.0644], ["N", 0.1667, 0.3333, 0.0644], ["N", 0.3333, 0.6667, 0.0644], ["N", 0.3333, 0.1667, 0.0644], ["N", 0.5, 0.5, 0.0644], ["N", 0.6667, 0.8333, 0.0644], ["N", 0.5, 0.0, 0.0644], ["N", 0.6667, 0.3333, 0.0644], ["N", 0.8333, 0.6667, 0.0644], ["N", 0.8333, 0.1667, 0.0644], ["Ga", 0.0, 0.5, 0.1034], ["Ga", 0.1667, 0.8333, 0.1034], ["Ga", 0.0, 0.0, 0.1034], ["Ga", 0.1667, 0.3333, 0.1034], ["Ga", 0.3333, 0.6667, 0.1034], ["Ga", 0.3333, 0.1667, 0.1034], ["Ga", 0.5, 0.5, 0.1034], ["Ga", 0.6667, 0.8333, 0.1034], ["Ga", 0.5, 0.0, 0.1034], ["Ga", 0.6667, 0.3333, 0.1034], ["Ga", 0.8333, 0.6667, 0.1034], ["Ga", 0.8333, 0.1667, 0.1034], ["N", 0.1667, 0.6667, 0.1161], ["N", 0.3333, 1.0, 0.1161], ["N", 0.1667, 0.1667, 0.1161], ["N", 0.3333, 0.5, 0.1161], ["N", 0.5, 0.8333, 0.1161], ["N", 0.5, 0.3333, 0.1161], ["N", 0.6667, 0.6667, 0.1161], ["N", 0.8333, 1.0, 0.1161], ["N", 0.6667, 0.1667, 0.1161], ["N", 0.8333, 0.5, 0.1161], ["N", 0.0, 0.8333, 0.1161], ["N", 1.0, 0.3333, 0.1161], ["Ga", 0.1667, 0.6667, 0.1551], ["Ga", 0.3333, 1.0, 0.1551], ["Ga", 0.1667, 0.1667, 0.1551], ["Ga", 0.3333, 0.5, 0.1551], ["Ga", 0.5, 0.8333, 0.1551], ["Ga", 0.5, 0.3333, 0.1551], ["Ga", 0.6667, 0.6667, 0.1551], ["Ga", 0.8333, 1.0, 0.1551], ["Ga", 0.6667, 0.1667, 0.1551], ["Ga", 0.8333, 0.5, 0.1551], ["Ga", 0.0, 0.8333, 0.1551], ["Ga", 1.0, 0.3333, 0.1551], ["N", 0.0, 0.5, 0.1678], ["N", 0.1667, 0.8333, 0.1678], ["N", 0.0, 0.0, 0.1678], ["N", 0.1667, 0.3333, 0.1678], ["N", 0.3333, 0.6667, 0.1678], ["N", 0.3333, 0.1667, 0.1678], ["N", 0.5, 0.5, 0.1678], ["N", 0.6667, 0.8333, 0.1678], ["N", 0.5, 0.0, 0.1678], ["N", 0.6667, 0.3333, 0.1678], ["N", 0.8333, 0.6667, 0.1678], ["N", 0.8333, 0.1667, 0.1678], ["Ga", 0.0, 0.5, 0.2067], ["Ga", 0.1667, 0.8333, 0.2067], ["Ga", 0.0, 0.0, 0.2067], ["Ga", 0.1667, 0.3333, 0.2067], ["Ga", 0.3333, 0.6667, 0.2067], ["Ga", 0.3333, 0.1667, 0.2067], ["Ga", 0.5, 0.5, 0.2067], ["Ga", 0.6667, 0.8333, 0.2067], ["Ga", 0.5, 0.0, 0.2067], ["Ga", 0.6667, 0.3333, 0.2067], ["Ga", 0.8333, 0.6667, 0.2067], ["Ga", 0.8333, 0.1667, 0.2067], ["N", 0.1667, 0.6667, 0.2195], ["N", 0.3333, 1.0, 0.2195], ["N", 0.1667, 0.1667, 0.2195], ["N", 0.3333, 0.5, 0.2195], ["N", 0.5, 0.8333, 0.2195], ["N", 0.5, 0.3333, 0.2195], ["N", 0.6667, 0.6667, 0.2195], ["N", 0.8333, 1.0, 0.2195], ["N", 0.6667, 0.1667, 0.2195], ["N", 0.8333, 0.5, 0.2195], ["N", 0.0, 0.8333, 0.2195], ["N", 1.0, 0.3333, 0.2195], ["H", 0.3333, 1.0, 0.2398], ["H", 0.1667, 0.1667, 0.2398], ["H", 0.3333, 0.5, 0.2398], ["H", 0.5, 0.8333, 0.2398], ["H", 0.6667, 0.6667, 0.2398], ["H", 0.6667, 0.1667, 0.2398], ["H", 0.8333, 0.5, 0.2398], ["H", 0.0, 0.8333, 0.2398], ["H", 1.0, 0.3333, 0.2398], ["O", 0.9706, 0.4569, 0.5936], ["N", 0.8924, 0.6336, 0.8179], ["Al", 0.8237, 0.1147, 0.8948], ["Ca", 0.1172, 0.7131, 0.8346], ["N", 0.465, 0.9904, 0.7355], ["O", 0.8472, 0.4621, 0.6507], ["Al", 0.4392, 0.071, 0.7037], ["N", 0.7887, 0.4484, 0.7654], ["N", 0.4408, 0.2351, 0.7121], ["O", 0.1476, 0.6644, 0.9144], ["O", 0.9576, 0.941, 0.8343], ["Ca", 0.9892, 0.2045, 0.7222], ["Al", 0.44, 0.2839, 0.801], ["Ca", 0.9737, 0.9142, 0.7273], ["O", 0.5962, 0.4203, 0.8158], ["N", 0.4605, 0.6441, 0.9027], ["O", 0.1684, 0.3357, 0.5936], ["O", 0.7781, 0.1262, 0.862], ["Ca", 0.6441, 0.7052, 0.6967], ["O", 0.9707, 0.0673, 0.7559], ["Ca", 0.4732, 0.8439, 0.9296], ["Ca", 0.6386, 0.3393, 0.6734], ["O", 0.1825, 0.5743, 0.6464], ["O", 0.4602, 0.3565, 0.7682], ["Ca", 0.776, 0.5055, 0.8567], ["O", 0.7653, 0.7821, 0.7974], ["Ca", 0.0415, 0.9859, 0.8742], ["N", 0.8701, 0.7094, 0.5986], ["O", 0.3001, 0.6625, 0.7214], ["O", 0.3716, 0.5578, 0.8084], ["Ca", 0.7988, 0.4807, 0.61], ["O", 0.6532, 0.8705, 0.5951], ["Al", 0.2403, 0.3925, 0.8205], ["Ca", 0.563, 0.5947, 0.7858], ["Ca", 0.7052, 0.7164, 0.8979], ["Ca", 0.7213, 0.1362, 0.6094], ["Ca", 0.5696, 0.2159, 0.7566], ["O", 0.0297, 0.0209, 0.596], ["O", 0.1799, 0.8623, 0.5944], ["Ca", 0.4255, 0.5676, 0.9462], ["O", 0.8497, 0.9621, 0.8988], ["O", 0.8232, 0.1544, 0.9649], ["Ca", 0.7316, 0.9112, 0.7663], ["O", 0.7848, 0.0704, 0.8017], ["O", 0.4533, 0.131, 0.796], ["O", 0.3492, 0.6886, 0.5951], ["Ca", 0.9109, 0.712, 0.772], ["Al", 0.7677, 0.459, 0.8023], ["Ca", 0.815, 0.9663, 0.9445], ["O", 0.0889, 0.82, 0.8734], ["N", 0.4764, 0.7526, 0.7684], ["O", 0.8442, 0.6017, 0.9003], ["O", 0.8285, 0.1278, 0.6462], ["O", 0.5137, 0.9984, 0.963], ["O", 0.012, 0.5391, 0.8669], ["O", 0.2375, 0.7188, 0.7968], ["O", 0.1638, 0.2255, 0.6413], ["N", 0.6419, 0.2892, 0.9585], ["Al", 0.4866, 0.3141, 0.6102], ["O", 0.6362, 0.1535, 0.6933], ["O", 0.0136, 0.0019, 0.9643], ["O", 0.3161, 0.181, 0.5962], ["O", 0.5051, 0.9753, 0.6221], ["Ca", 0.9887, 0.3684, 0.6554], ["O", 0.2775, 0.2564, 0.8133], ["Ca", 0.962, 0.3315, 0.8468], ["O", 0.2173, 0.427, 0.8534], ["Ca", 0.971, 0.0226, 0.6582], ["Ca", 0.0259, 0.0937, 0.7988], ["Ca", 0.3339, 0.7214, 0.6747], ["Ca", 0.2646, 0.2089, 0.7429], ["O", 0.3513, 0.497, 0.6853], ["O", 0.8509, 0.7073, 0.9632], ["Ca", 0.8701, 0.4229, 0.7214], ["Ca", 0.1837, 0.4963, 0.8923], ["Ca", 0.6872, 0.7143, 0.6228], ["O", 0.3105, 0.6757, 0.9615], ["O", 0.2073, 0.3788, 0.7378], ["N", 0.1702, 0.8367, 0.9617], ["N", 0.6202, 0.8871, 0.7112], ["O", 0.2249, 0.3418, 0.9619], ["N", 0.6169, 0.2716, 0.5953], ["O", 0.1111, 0.9016, 0.7574], ["O", 0.0508, 0.4149, 0.7004], ["O", 0.7679, 0.5279, 0.7], ["O", 0.4575, 0.2653, 0.6443], ["Al", 0.6479, 0.0586, 0.7209], ["O", 0.9853, 0.2697, 0.9024], ["Al", 0.0181, 0.8483, 0.9614], ["Ca", 0.6269, 0.4821, 0.7345], ["O", 0.0832, 0.3413, 0.8027], ["Al", 0.4587, 0.8111, 0.7348], ["Al", 0.0309, 0.8637, 0.6083], ["O", 0.6217, 0.7984, 0.961], ["Ca", 0.3023, 0.9169, 0.7725], ["N", 0.9999, 0.5056, 0.9602], ["Al", 0.4938, 0.8188, 0.613], ["Al", 0.232, 0.4858, 0.7099], ["Ca", 0.9193, 0.677, 0.6672], ["Al", 0.1515, 0.6692, 0.9498], ["O", 0.7108, 0.6986, 0.8533], ["Ca", 0.1394, 0.6499, 0.6109], ["O", 0.0798, 0.8883, 0.6419], ["O", 0.7917, 0.3353, 0.821], ["Ca", 0.4258, 0.2659, 0.9542], ["O", 0.3726, 0.9511, 0.6765], ["Ca", 0.2361, 0.5451, 0.7688], ["Ca", 0.3313, 0.0177, 0.6357], ["N", 0.5164, 0.4912, 0.6019], ["Ca", 0.3249, 0.4972, 0.6288], ["Ca", 0.6223, 0.9823, 0.6649], ["Ca", 0.0224, 0.3209, 0.9461], ["Al", 0.839, 0.7594, 0.8267], ["Ca", 0.3, 0.2642, 0.6782], ["O", 0.0811, 0.0977, 0.6987], ["Ca", 0.4594, 0.6407, 0.8554], ["Al", 0.0251, 0.6646, 0.8914], ["O", 0.7835, 0.1921, 0.7398], ["N", 0.5008, 0.8458, 0.8324], ["Ca", 0.7372, 0.9328, 0.838], ["O", 0.6884, 0.0728, 0.9194], ["O", 0.5046, 0.742, 0.643], ["O", 0.7952, 0.785, 0.664], ["Ca", 0.8758, 0.2731, 0.7827], ["Ca", 0.6091, 0.096, 0.8256], ["Al", 0.4125, 0.7481, 0.8033], ["Ca", 0.8035, 0.5066, 0.9428], ["Al", 0.6674, 0.1429, 0.9504], ["O", 0.5412, 0.4797, 0.9647], ["O", 0.7499, 0.7183, 0.7405], ["Al", 0.1647, 0.1908, 0.6078]]}, "structure_after_r2scan": {"lattice_angstrom": [[9.567, 5.524, 0.0], [-9.567, 5.524, 0.0], [0.0, 0.0, 50.25]], "sites_fractional": [["Ga", 0.9903, 0.4942, 0.5585], ["Ga", 0.1677, 0.8372, 0.5582], ["Ga", 0.0046, 0.0036, 0.5583], ["Ga", 0.1717, 0.3409, 0.5582], ["Ga", 0.3338, 0.668, 0.5587], ["Ga", 0.3331, 0.1721, 0.5588], ["Ga", 0.5043, 0.5019, 0.5649], ["Ga", 0.6639, 0.8359, 0.5597], ["Ga", 0.5004, 0.0062, 0.5542], ["Ga", 0.6558, 0.3276, 0.56], ["Ga", 0.8366, 0.6762, 0.562], ["Ga", 0.8406, 0.1705, 0.5489], ["N", 0.1639, 0.666, 0.5467], ["N", 0.3347, 0.0055, 0.5456], ["N", 0.1667, 0.17, 0.5452], ["N", 0.3399, 0.5059, 0.5466], ["N", 0.499, 0.838, 0.5455], ["N", 0.4962, 0.3361, 0.5456], ["N", 0.6664, 0.6712, 0.5476], ["N", 0.8349, 0.9993, 0.546], ["N", 0.6707, 0.1674, 0.5445], ["N", 0.8255, 0.5003, 0.5466], ["N", 0.0027, 0.8384, 0.5452], ["N", 0.005, 0.3377, 0.5439], ["Ga", 0.1664, 0.6665, 0.5075], ["Ga", 0.332, 0.001, 0.5064], ["Ga", 0.167, 0.1672, 0.5068], ["Ga", 0.3364, 0.5011, 0.5078], ["Ga", 0.4997, 0.8325, 0.5065], ["Ga", 0.4993, 0.3351, 0.5075], ["Ga", 0.666, 0.6651, 0.5086], ["Ga", 0.8335, 0.9963, 0.5061], ["Ga", 0.6656, 0.1682, 0.5051], ["Ga", 0.8316, 0.5009, 0.508], ["Ga", 0.9992, 0.8326, 0.507], ["Ga", 0.0041, 0.3373, 0.5053], ["N", 0.0, 0.5, 0.4939], ["N", 0.1667, 0.8333, 0.4939], ["N", 0.0, 0.0, 0.4939], ["N", 0.1667, 0.3333, 0.4939], ["N", 0.3333, 0.6667, 0.4939], ["N", 0.3333, 0.1667, 0.4939], ["N", 0.5, 0.5, 0.4939], ["N", 0.6667, 0.8333, 0.4939], ["N", 0.5, 0.0, 0.4939], ["N", 0.6667, 0.3333, 0.4939], ["N", 0.8333, 0.6667, 0.4939], ["N", 0.8333, 0.1667, 0.4939], ["Ga", 0.0, 0.5, 0.455], ["Ga", 0.1667, 0.8333, 0.455], ["Ga", 0.0, 0.0, 0.455], ["Ga", 0.1667, 0.3333, 0.455], ["Ga", 0.3333, 0.6667, 0.455], ["Ga", 0.3333, 0.1667, 0.455], ["Ga", 0.5, 0.5, 0.455], ["Ga", 0.6667, 0.8333, 0.455], ["Ga", 0.5, 0.0, 0.455], ["Ga", 0.6667, 0.3333, 0.455], ["Ga", 0.8333, 0.6667, 0.455], ["Ga", 0.8333, 0.1667, 0.455], ["N", 0.1667, 0.6667, 0.4423], ["N", 0.3333, 1.0, 0.4423], ["N", 0.1667, 0.1667, 0.4423], ["N", 0.3333, 0.5, 0.4423], ["N", 0.5, 0.8333, 0.4423], ["N", 0.5, 0.3333, 0.4423], ["N", 0.6667, 0.6667, 0.4423], ["N", 0.8333, 1.0, 0.4423], ["N", 0.6667, 0.1667, 0.4423], ["N", 0.8333, 0.5, 0.4423], ["N", 0.0, 0.8333, 0.4423], ["N", 1.0, 0.3333, 0.4423], ["Ga", 0.1667, 0.6667, 0.4033], ["Ga", 0.3333, 1.0, 0.4033], ["Ga", 0.1667, 0.1667, 0.4033], ["Ga", 0.3333, 0.5, 0.4033], ["Ga", 0.5, 0.8333, 0.4033], ["Ga", 0.5, 0.3333, 0.4033], ["Ga", 0.6667, 0.6667, 0.4033], ["Ga", 0.8333, 1.0, 0.4033], ["Ga", 0.6667, 0.1667, 0.4033], ["Ga", 0.8333, 0.5, 0.4033], ["Ga", 0.0, 0.8333, 0.4033], ["Ga", 1.0, 0.3333, 0.4033], ["N", 0.0, 0.5, 0.3906], ["N", 0.1667, 0.8333, 0.3906], ["N", 0.0, 0.0, 0.3906], ["N", 0.1667, 0.3333, 0.3906], ["N", 0.3333, 0.6667, 0.3906], ["N", 0.3333, 0.1667, 0.3906], ["N", 0.5, 0.5, 0.3906], ["N", 0.6667, 0.8333, 0.3906], ["N", 0.5, 0.0, 0.3906], ["N", 0.6667, 0.3333, 0.3906], ["N", 0.8333, 0.6667, 0.3906], ["N", 0.8333, 0.1667, 0.3906], ["Ga", 0.0, 0.5, 0.3516], ["Ga", 0.1667, 0.8333, 0.3516], ["Ga", 0.0, 0.0, 0.3516], ["Ga", 0.1667, 0.3333, 0.3516], ["Ga", 0.3333, 0.6667, 0.3516], ["Ga", 0.3333, 0.1667, 0.3516], ["Ga", 0.5, 0.5, 0.3516], ["Ga", 0.6667, 0.8333, 0.3516], ["Ga", 0.5, 0.0, 0.3516], ["Ga", 0.6667, 0.3333, 0.3516], ["Ga", 0.8333, 0.6667, 0.3516], ["Ga", 0.8333, 0.1667, 0.3516], ["N", 0.1667, 0.6667, 0.3389], ["N", 0.3333, 1.0, 0.3389], ["N", 0.1667, 0.1667, 0.3389], ["N", 0.3333, 0.5, 0.3389], ["N", 0.5, 0.8333, 0.3389], ["N", 0.5, 0.3333, 0.3389], ["N", 0.6667, 0.6667, 0.3389], ["N", 0.8333, 1.0, 0.3389], ["N", 0.6667, 0.1667, 0.3389], ["N", 0.8333, 0.5, 0.3389], ["N", 0.0, 0.8333, 0.3389], ["N", 1.0, 0.3333, 0.3389], ["H", 0.3333, 1.0, 0.3186], ["H", 0.1667, 0.1667, 0.3186], ["H", 0.3333, 0.5, 0.3186], ["H", 0.5, 0.8333, 0.3186], ["H", 0.6667, 0.6667, 0.3186], ["H", 0.6667, 0.1667, 0.3186], ["H", 0.8333, 0.5, 0.3186], ["H", 0.0, 0.8333, 0.3186], ["H", 1.0, 0.3333, 0.3186], ["Ga", 0.9967, 0.4969, 0.997], ["Ga", 0.171, 0.8295, 0.9994], ["Ga", 0.9981, 0.0018, 0.0015], ["Ga", 0.1811, 0.3376, 0.9979], ["Ga", 0.3289, 0.6681, 0.9989], ["Ga", 0.3298, 0.159, 0.0105], ["Ga", 0.5087, 0.4987, 0.0002], ["Ga", 0.6539, 0.822, 0.9978], ["Ga", 0.5021, 0.9959, 0.9989], ["Ga", 0.6635, 0.3223, 0.9959], ["Ga", 0.83, 0.665, 0.0003], ["Ga", 0.8332, 0.1644, 0.0015], ["N", 0.1632, 0.6622, 0.0132], ["N", 0.3356, 0.9947, 0.0134], ["N", 0.1653, 0.1662, 0.0137], ["N", 0.3415, 0.5051, 0.0118], ["N", 0.4955, 0.8297, 0.0129], ["N", 0.4995, 0.3267, 0.013], ["N", 0.6676, 0.6667, 0.0134], ["N", 0.8269, 0.9922, 0.0122], ["N", 0.666, 0.1634, 0.0131], ["N", 0.8265, 0.4942, 0.0113], ["N", 0.0022, 0.8342, 0.0125], ["N", 0.0068, 0.3315, 0.0114], ["Ga", 0.166, 0.6651, 0.0513], ["Ga", 0.3339, 0.9954, 0.0527], ["Ga", 0.1635, 0.1674, 0.0529], ["Ga", 0.3345, 0.5017, 0.0508], ["Ga", 0.4995, 0.8324, 0.0512], ["Ga", 0.504, 0.336, 0.0523], ["Ga", 0.6675, 0.6679, 0.0516], ["Ga", 0.8309, 0.9981, 0.0512], ["Ga", 0.6662, 0.1668, 0.0513], ["Ga", 0.8327, 0.4989, 0.0504], ["Ga", 0.0002, 0.8327, 0.0514], ["Ga", 0.0015, 0.3343, 0.0506], ["N", 0.0, 0.5, 0.0644], ["N", 0.1667, 0.8333, 0.0644], ["N", 0.0, 0.0, 0.0644], ["N", 0.1667, 0.3333, 0.0644], ["N", 0.3333, 0.6667, 0.0644], ["N", 0.3333, 0.1667, 0.0644], ["N", 0.5, 0.5, 0.0644], ["N", 0.6667, 0.8333, 0.0644], ["N", 0.5, 0.0, 0.0644], ["N", 0.6667, 0.3333, 0.0644], ["N", 0.8333, 0.6667, 0.0644], ["N", 0.8333, 0.1667, 0.0644], ["Ga", 0.0, 0.5, 0.1034], ["Ga", 0.1667, 0.8333, 0.1034], ["Ga", 0.0, 0.0, 0.1034], ["Ga", 0.1667, 0.3333, 0.1034], ["Ga", 0.3333, 0.6667, 0.1034], ["Ga", 0.3333, 0.1667, 0.1034], ["Ga", 0.5, 0.5, 0.1034], ["Ga", 0.6667, 0.8333, 0.1034], ["Ga", 0.5, 0.0, 0.1034], ["Ga", 0.6667, 0.3333, 0.1034], ["Ga", 0.8333, 0.6667, 0.1034], ["Ga", 0.8333, 0.1667, 0.1034], ["N", 0.1667, 0.6667, 0.1161], ["N", 0.3333, 1.0, 0.1161], ["N", 0.1667, 0.1667, 0.1161], ["N", 0.3333, 0.5, 0.1161], ["N", 0.5, 0.8333, 0.1161], ["N", 0.5, 0.3333, 0.1161], ["N", 0.6667, 0.6667, 0.1161], ["N", 0.8333, 1.0, 0.1161], ["N", 0.6667, 0.1667, 0.1161], ["N", 0.8333, 0.5, 0.1161], ["N", 0.0, 0.8333, 0.1161], ["N", 1.0, 0.3333, 0.1161], ["Ga", 0.1667, 0.6667, 0.1551], ["Ga", 0.3333, 1.0, 0.1551], ["Ga", 0.1667, 0.1667, 0.1551], ["Ga", 0.3333, 0.5, 0.1551], ["Ga", 0.5, 0.8333, 0.1551], ["Ga", 0.5, 0.3333, 0.1551], ["Ga", 0.6667, 0.6667, 0.1551], ["Ga", 0.8333, 1.0, 0.1551], ["Ga", 0.6667, 0.1667, 0.1551], ["Ga", 0.8333, 0.5, 0.1551], ["Ga", 0.0, 0.8333, 0.1551], ["Ga", 1.0, 0.3333, 0.1551], ["N", 0.0, 0.5, 0.1678], ["N", 0.1667, 0.8333, 0.1678], ["N", 0.0, 0.0, 0.1678], ["N", 0.1667, 0.3333, 0.1678], ["N", 0.3333, 0.6667, 0.1678], ["N", 0.3333, 0.1667, 0.1678], ["N", 0.5, 0.5, 0.1678], ["N", 0.6667, 0.8333, 0.1678], ["N", 0.5, 0.0, 0.1678], ["N", 0.6667, 0.3333, 0.1678], ["N", 0.8333, 0.6667, 0.1678], ["N", 0.8333, 0.1667, 0.1678], ["Ga", 0.0, 0.5, 0.2067], ["Ga", 0.1667, 0.8333, 0.2067], ["Ga", 0.0, 0.0, 0.2067], ["Ga", 0.1667, 0.3333, 0.2067], ["Ga", 0.3333, 0.6667, 0.2067], ["Ga", 0.3333, 0.1667, 0.2067], ["Ga", 0.5, 0.5, 0.2067], ["Ga", 0.6667, 0.8333, 0.2067], ["Ga", 0.5, 0.0, 0.2067], ["Ga", 0.6667, 0.3333, 0.2067], ["Ga", 0.8333, 0.6667, 0.2067], ["Ga", 0.8333, 0.1667, 0.2067], ["N", 0.1667, 0.6667, 0.2195], ["N", 0.3333, 1.0, 0.2195], ["N", 0.1667, 0.1667, 0.2195], ["N", 0.3333, 0.5, 0.2195], ["N", 0.5, 0.8333, 0.2195], ["N", 0.5, 0.3333, 0.2195], ["N", 0.6667, 0.6667, 0.2195], ["N", 0.8333, 1.0, 0.2195], ["N", 0.6667, 0.1667, 0.2195], ["N", 0.8333, 0.5, 0.2195], ["N", 0.0, 0.8333, 0.2195], ["N", 1.0, 0.3333, 0.2195], ["H", 0.3333, 1.0, 0.2398], ["H", 0.1667, 0.1667, 0.2398], ["H", 0.3333, 0.5, 0.2398], ["H", 0.5, 0.8333, 0.2398], ["H", 0.6667, 0.6667, 0.2398], ["H", 0.6667, 0.1667, 0.2398], ["H", 0.8333, 0.5, 0.2398], ["H", 0.0, 0.8333, 0.2398], ["H", 1.0, 0.3333, 0.2398], ["O", 0.9688, 0.4577, 0.5937], ["N", 0.8873, 0.626, 0.8183], ["Al", 0.8199, 0.11, 0.8945], ["Ca", 0.1145, 0.7108, 0.8344], ["N", 0.4599, 0.9843, 0.736], ["O", 0.8413, 0.4572, 0.6507], ["Al", 0.4346, 0.0659, 0.7044], ["N", 0.7769, 0.4405, 0.7659], ["N", 0.4364, 0.23, 0.7124], ["O", 0.1487, 0.6644, 0.9146], ["O", 0.9513, 0.9331, 0.8345], ["Ca", 0.9829, 0.1987, 0.7229], ["Al", 0.4328, 0.2774, 0.8016], ["Ca", 0.973, 0.9109, 0.7278], ["O", 0.5887, 0.4153, 0.8162], ["N", 0.4593, 0.6446, 0.9031], ["O", 0.1646, 0.3314, 0.594], ["O", 0.774, 0.1199, 0.8619], ["Ca", 0.6459, 0.704, 0.6979], ["O", 0.9691, 0.0625, 0.7562], ["Ca", 0.4634, 0.8408, 0.9273], ["Ca", 0.6327, 0.3332, 0.6743], ["O", 0.1779, 0.5701, 0.647], ["O", 0.4514, 0.3491, 0.7686], ["Ca", 0.7737, 0.5005, 0.8567], ["O", 0.7594, 0.7754, 0.7975], ["Ca", 0.0361, 0.9802, 0.8737], ["N", 0.8665, 0.7071, 0.5987], ["O", 0.2966, 0.6565, 0.7214], ["O", 0.3644, 0.5503, 0.809], ["Ca", 0.7939, 0.4777, 0.6101], ["O", 0.6501, 0.8681, 0.5953], ["Al", 0.2327, 0.3848, 0.8209], ["Ca", 0.5563, 0.5861, 0.7868], ["Ca", 0.7038, 0.7133, 0.8972], ["Ca", 0.7174, 0.1334, 0.6108], ["Ca", 0.5602, 0.209, 0.7571], ["O", 0.0281, 0.018, 0.596], ["O", 0.1765, 0.859, 0.5945], ["Ca", 0.4289, 0.5735, 0.9466], ["O", 0.8465, 0.9585, 0.899], ["O", 0.8203, 0.1525, 0.9648], ["Ca", 0.7265, 0.9043, 0.7665], ["O", 0.779, 0.0641, 0.8021], ["O", 0.4462, 0.1244, 0.7967], ["O", 0.346, 0.6869, 0.5953], ["Ca", 0.9045, 0.7043, 0.7721], ["Al", 0.759, 0.4516, 0.8027], ["Ca", 0.8074, 0.9625, 0.9439], ["O", 0.092, 0.8206, 0.8739], ["N", 0.4712, 0.7461, 0.7689], ["O", 0.8462, 0.603, 0.9009], ["O", 0.8261, 0.1243, 0.6471], ["O", 0.5122, 0.9928, 0.9627], ["O", 0.0103, 0.5366, 0.8673], ["O", 0.2311, 0.711, 0.7971], ["O", 0.1619, 0.219, 0.6416], ["N", 0.6371, 0.2848, 0.9586], ["Al", 0.4833, 0.3089, 0.6103], ["O", 0.6335, 0.1491, 0.6941], ["O", 0.0074, 0.9975, 0.9639], ["O", 0.3136, 0.1788, 0.5961], ["O", 0.5016, 0.9713, 0.6226], ["Ca", 0.983, 0.3647, 0.6566], ["O", 0.2707, 0.2494, 0.8141], ["Ca", 0.9552, 0.3261, 0.8465], ["O", 0.2109, 0.4185, 0.8539], ["Ca", 0.9676, 0.0188, 0.6587], ["Ca", 0.0183, 0.0879, 0.7992], ["Ca", 0.3319, 0.7166, 0.6755], ["Ca", 0.2591, 0.2044, 0.743], ["O", 0.3383, 0.487, 0.6845], ["O", 0.8496, 0.7031, 0.9634], ["Ca", 0.8603, 0.4126, 0.7226], ["Ca", 0.1776, 0.4928, 0.8917], ["Ca", 0.6843, 0.7117, 0.6236], ["O", 0.3081, 0.6744, 0.9618], ["O", 0.2022, 0.3731, 0.7377], ["N", 0.1669, 0.8344, 0.9617], ["N", 0.6147, 0.8814, 0.7115], ["O", 0.2257, 0.3385, 0.9624], ["N", 0.6125, 0.2654, 0.595], ["O", 0.1054, 0.8911, 0.7577], ["O", 0.0424, 0.4101, 0.7012], ["O", 0.7634, 0.5218, 0.7007], ["O", 0.4553, 0.2605, 0.6443], ["Al", 0.6423, 0.0522, 0.7217], ["O", 0.9794, 0.2654, 0.9028], ["Al", 0.0146, 0.8457, 0.9602], ["Ca", 0.6213, 0.4774, 0.7352], ["O", 0.0749, 0.3332, 0.8036], ["Al", 0.4542, 0.805, 0.7352], ["Al", 0.0279, 0.8603, 0.6086], ["O", 0.6195, 0.7949, 0.9619], ["Ca", 0.297, 0.9091, 0.7728], ["N", 0.9985, 0.5027, 0.9603], ["Al", 0.4906, 0.815, 0.6135], ["Al", 0.224, 0.4793, 0.7099], ["Ca", 0.9149, 0.6699, 0.6682], ["Al", 0.1496, 0.6669, 0.9498], ["O", 0.7064, 0.6919, 0.8534], ["Ca", 0.1367, 0.6486, 0.6119], ["O", 0.0759, 0.8819, 0.6421], ["O", 0.7827, 0.3285, 0.8217], ["Ca", 0.4237, 0.2715, 0.9527], ["O", 0.3701, 0.9466, 0.677], ["Ca", 0.2343, 0.5397, 0.7688], ["Ca", 0.3276, 0.0131, 0.6367], ["N", 0.5156, 0.4875, 0.6022], ["Ca", 0.3207, 0.4914, 0.6308], ["Ca", 0.6189, 0.9781, 0.6659], ["Ca", 0.0222, 0.3174, 0.9459], ["Al", 0.8338, 0.7523, 0.8266], ["Ca", 0.2949, 0.2578, 0.6789], ["O", 0.0762, 0.0949, 0.6989], ["Ca", 0.454, 0.6302, 0.8551], ["Al", 0.0257, 0.6639, 0.8914], ["O", 0.7777, 0.184, 0.7408], ["N", 0.4926, 0.8366, 0.8332], ["Ca", 0.7304, 0.9257, 0.8379], ["O", 0.6842, 0.069, 0.9192], ["O", 0.5009, 0.7375, 0.6432], ["O", 0.7936, 0.7812, 0.6645], ["Ca", 0.8678, 0.2675, 0.7834], ["Ca", 0.6007, 0.0878, 0.8255], ["Al", 0.4053, 0.7407, 0.8038], ["Ca", 0.8018, 0.5032, 0.9424], ["Al", 0.6636, 0.1391, 0.9501], ["O", 0.5412, 0.4805, 0.9651], ["O", 0.7491, 0.7159, 0.7404], ["Al", 0.1628, 0.1874, 0.6081]]}, "definitions": "The barrier for holes is the channel's valence edge less the insulator's, and that for electrons is the insulator's conduction edge less the channel's. By our own rule, the glass's valence edge passes over one filled level for every 20 anions, which in oxides usually puts it 0.2 to 0.7 eV under the highest, and with nitrogen can put it further. Its conduction edge passes over up to as many empty levels that are spread over fewer than ten atoms.", "run_times": ["r²SCAN and HSE06 on the channel's crystal (4 atoms): 11 s on 16 vCPUs (Intel Xeon).", "melt, quench and vibrations of the glass with PET-MAD, 6 runs (117 atoms): 1,423 to 1,613 s each on 4 vCPUs (AMD EPYC).", "r²SCAN relaxation of the glass in the DFT code, 6 runs (117 atoms): 205 to 832 s each on 16 vCPUs (AMD EPYC, Intel Xeon).", "levels of the glass in the DFT code, once with HSE06 and twice with dielectric-dependent PBE0, 6 runs (117 atoms): 397 to 1,168 s each on 16 vCPUs (Intel Xeon).", "melt and quench of the insulator on the channel with PET-MAD, 10 runs (299 atoms): 683 to 2,043 s each on 16 vCPUs (AMD EPYC).", "r²SCAN relaxation of the stack in the DFT code, 10 runs (389 atoms): 645 to 1,623 s each on 16 vCPUs (AMD EPYC, Intel Xeon)."]}